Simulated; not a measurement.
{"formula": "AgSbSe2", "space_group": "I4_1/amd", "property": "band gap", "method": {"name": "HSE06, without phonons or spin–orbit coupling, but for the values that name the coupling", "program": "dft", "known_error": "In our tests HSE06 closed several narrow gaps, of up to 0.3 eV, and an optical one of 0.75 eV. A zero can also be false where the real crystal has a lower symmetry."}, "notes": ["The calculation keeps the crystal's symmetry, so it could miss a gap that needs orbitals or charges to order, or atoms to pair.", "The remaining notes are on the crystal's structure and ground state.", "r²SCAN puts Cu's and Ag's filled d levels too high, so such a compound's gap is typically 0.6 to 1.1 eV too narrow, and can close."], "caution": "The crystal's structure or ground state is in some doubt; see the notes after the results.", "structure": {"origin_choice": 2, "cell": {"a": 5.702, "c": 11.688}, "sites": [["Ag", "4a", 0, 0.75, 0.125], ["Sb", "4b", 0, 0.25, 0.375], ["Se", "8e", 0, 0.25, 0.1291]], "relaxed_in": "r²SCAN", "starting_structure": "a calculated one from the Materials Project"}, "values": {"band_gap_eV": 0.0, "band_gap_with_spin_orbit_eV": 0.0}, "measured": ["Measured on AgSbSe2 (Fm-3m): band gap 0.58 eV (298 K)."], "ground_state": {"method": "r²SCAN", "program": "dft", "energy_above_hull_meV_per_atom": 47, "band_gap_eV": 0.0, "band_gap_with_spin_orbit_eV": 0.0, "magnetic_order": "none"}, "notes_on_the_results": {"notes": ["The valence and conduction bands overlap, by at least 0.16 eV.", "When HSE06 is made self-consistent with spin–orbit coupling, any gap is still under 0.05 eV.", "The remaining notes are on the crystal's structure and ground state.", "The crystal lies 47 meV per atom above another structure of this formula, one built by analogy in space group C2/c."]}, "run_times": {"this_property": ["HSE06 single point with band energies (8 atoms, 75 k-points, bands at 12 k-points): 20 s on 16 vCPUs (AMD EPYC).", "HSE06 single point (8 atoms, 75 k-points): 10 s on 16 vCPUs (AMD EPYC).", "HSE06+SOC single point with band energies (8 atoms, 75 k-points, bands at 4 k-points): 1.8 min on 32 vCPUs (AMD EPYC).", "Together these used 64 vCPU-minutes."]}}